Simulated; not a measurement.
{"material": "amorphous SiO₂/largely crystalline HfO₂ with an oxide layer of 50% La and 50% W, at 10.9×10¹⁴ cations/cm²", "family": "thinner and thicker dipole layers between amorphous silica and largely crystalline hafnia", "design": {"dopant": "W", "codopant": "La", "share": 50, "cations": 12}, "added_cations_1e14_per_cm2": {"La": 5.44, "W": 5.44}, "method": "Learned potentials made this structure. NEP89 quenched the two films, and PET-MAD relaxed them, and then, with every mass set to 25 u, melted the middle of the stack at 5000 K, held it at 3200 K for 4.5 ps, cooled it to 1400 K in 9 ps and then to 100 K, and relaxed it. r²SCAN at 500 eV (PAW, Γ point, dipole correction) then relaxed it for up to 12 steps, towards 0.12 eV/Å. Atoms tagged 0 stayed where the potentials put them, and those tagged 2 moved as one body. The undoped stacks' and crystalline oxides' values were calculated beforehand in the DFT code, with the same PAW files. A threshold shift is the vacuum step of a blank, which is the same stack with a layer of HfO₂, less this stack's. The blank's layer has as many cations as this one. What HSE06 adds to the blank is taken from a blank with eight. No cell was tested for whether bonds still join the silica to the hafnia.", "check_against_measurements": "At this dose the method failed its check. With La, Al and Y, mean shifts from the blank were 0.37 V off, where predicting no shift gives 0.29, though the three came out in the measured order. From the stack with no layer, which wasn't the check's zero, they were 0.20 V off. The measured values were interpolated or scaled from other doses, and the other elements and quantities are unchecked at this one. Measured with La alone, in other stacks: −55 mV for each 10¹⁴/cm² (Suarez-Segovia et al., IEEE Electron Device Letters), and −0.35 V from a cap of unknown dose (Sato et al., VLSI Symposium 2008). No measured shift was compared for W.", "limits": "There is no silicon channel, gate metal or fixed charge, and the layer was put at the interface by hand. The potentials have no explicit long-range electrostatics. PET-MAD's energies favour large dipoles more than r²SCAN's do, so it probably exaggerates differences between layers. The slab's free faces can set its gap. The melt's height is fixed by an assumed volume for each oxide, which the added thickness mostly repeats.", "note": "This is one small glass. Its step scatters from glass to glass by 0.6 to 1.2 V, depending on the layer, so only the mean of many is a prediction. A state's shares are as the DFT code divides it among the atoms, and another division would give other shares.", "zero_of_the_shifts": "The blank only adds HfO₂ to HfO₂, which should shift nothing, yet its vacuum step lies 0.41 ± 0.05 V from that of the stack with no layer, for an unknown cause. So the zero of these shifts is unsure by about that much, and those from the blank were mostly more negative than the measured ones.", "threshold_shift_of_all_cells_V": {"mean": -0.725, "standard_error": 0.071, "cells": 125, "mean_from_the_stack_with_no_layer": -0.318}, "r2SCAN": {"vacuum_step_hafnia_less_silica_eV": -0.67, "slab_gap_eV": 2.5, "highest_filled_state_shares": {"O": 0.96, "Si": 0.0, "Hf": 0.04, "La": 0.0, "W": 0.0}, "lowest_empty_state_shares": {"O": 0.4, "Si": 0.03, "Hf": 0.0, "La": 0.0, "W": 0.57}, "threshold_shift_V": -0.788, "largest_force_left_eV_per_angstrom": 0.11, "dopants": {"La": {"effective_coordination_number": 5.63, "oxygen_bond_angstrom": 2.444, "share_of_its_oxygens_on_Si": 0.19, "share_of_its_oxygens_on_Hf": 0.47}, "W": {"effective_coordination_number": 4.41, "oxygen_bond_angstrom": 1.831, "share_of_its_oxygens_on_Si": 0.22, "share_of_its_oxygens_on_Hf": 0.26}}, "Si_O_Si_bridges": 42, "oxygens_on_one_Si": 12, "O_O_bonds": 0}, "structure_from_the_learned_potentials": {"cell_angstrom": [10.5, 10.5, 32.0], "elements": "O O O O O O O O O Si O O Si Si O Si Si Si O O O O O O O Si O O O O O Si O O O O O O O O O O Si Si Si O Si O O O Si O O O Si Si O O Si Si Si O Si O Si Si O O Si O Si Si O Hf O O O O O O O Hf Hf O O O Hf Hf O Hf O O O Hf Hf O Hf O O O Hf O O O O O O Hf O O O O Hf O O Hf O Hf Hf O O O O Hf O Hf O O O O O Hf O Hf Hf O Hf Hf O Hf O Hf O O O La O W O O O O O W W O La O O O W O O O La O O W O La O W O O O O O La O O O La O", "tags": "100100010010101110101101110110001101111000110010000000101110111110110000222121121221112121122211111112121211212221111122122112111222221221222122111111111111111111111111111111111111111", "positions_angstrom": [[2.393, 2.108, 10.526], [7.977, 2.748, 6.907], [0.426, 9.484, 7.489], [0.374, 9.886, 11.992], [2.584, 2.646, 5.779], [4.185, 0.449, 6.24], [9.515, 9.741, 5.302], [1.671, 5.506, 9.976], [2.039, 4.202, 7.806], [7.746, 1.691, 8.102], [1.781, 4.206, 14.781], [6.371, 1.012, 7.646], [2.718, 1.004, 9.451], [0.568, 9.525, 5.863], [6.921, 3.724, 11.83], [5.238, 4.838, 9.663], [1.208, 5.292, 11.544], [9.56, 9.828, 8.277], [6.249, 9.479, 10.668], [1.297, 8.131, 5.365], [8.438, 6.216, 10.161], [4.23, 0.508, 9.728], [8.597, 4.931, 5.665], [8.962, 8.087, 12.042], [7.445, 2.174, 9.638], [2.138, 2.648, 12.052], [0.085, 3.268, 6.277], [7.59, 6.066, 12.697], [5.511, 5.746, 10.984], [8.351, 9.051, 7.521], [9.152, 0.88, 8.107], [5.559, 10.349, 6.898], [0.648, 9.951, 14.695], [10.238, 5.83, 11.991], [2.138, 6.81, 7.541], [0.236, 4.971, 17.142], [9.654, 9.282, 9.772], [6.076, 1.288, 11.768], [3.39, 3.306, 12.783], [9.245, 4.48, 8.249], [2.243, 1.184, 7.932], [7.773, 6.522, 7.616], [8.821, 6.488, 11.699], [1.204, 10.448, 13.328], [9.147, 3.828, 6.741], [1.614, 5.299, 5.483], [6.364, 2.572, 10.816], [8.038, 7.598, 5.28], [1.598, 0.23, 5.53], [6.657, 4.666, 8.876], [1.607, 3.85, 6.287], [4.051, 5.562, 8.799], [10.165, 6.702, 6.645], [6.602, 9.758, 5.759], [6.8, 10.344, 11.994], [1.216, 6.734, 6.206], [0.968, 3.713, 11.784], [2.284, 1.308, 20.727], [4.985, 9.566, 9.7], [2.69, 1.112, 6.362], [6.247, 5.139, 12.329], [1.196, 7.655, 10.944], [9.43, 9.47, 11.339], [3.868, 8.493, 10.364], [10.417, 6.528, 16.779], [8.066, 5.465, 8.797], [5.025, 3.266, 10.118], [8.393, 0.133, 11.656], [8.619, 6.443, 6.244], [5.19, 9.317, 8.13], [2.451, 5.576, 8.554], [8.099, 9.102, 5.91], [5.57, 3.97, 24.903], [4.1, 7.47, 26.29], [2.805, 2.223, 26.665], [7.608, 10.178, 16.147], [5.247, 9.22, 26.716], [6.797, 5.663, 23.041], [1.651, 2.25, 22.982], [8.1, 3.971, 24.713], [2.591, 3.022, 18.299], [6.687, 5.72, 25.194], [1.436, 2.223, 25.19], [4.372, 9.322, 22.692], [9.431, 2.583, 22.048], [3.953, 8.443, 17.468], [1.437, 9.222, 25.188], [0.614, 2.414, 20.99], [10.498, 2.22, 26.717], [3.058, 0.494, 22.487], [7.766, 2.367, 17.948], [2.806, 9.225, 26.663], [2.804, 5.726, 26.664], [4.1, 0.47, 26.293], [5.513, 5.71, 21.321], [1.658, 5.81, 23.099], [2.939, 4.134, 22.479], [4.223, 2.328, 22.481], [9.317, 5.521, 22.623], [2.038, 7.168, 20.874], [3.134, 7.622, 22.535], [2.85, 7.472, 24.706], [1.855, 9.316, 22.988], [5.245, 5.719, 26.716], [0.065, 2.147, 19.056], [8.055, 5.723, 26.669], [5.116, 2.433, 19.369], [3.416, 1.372, 18.983], [0.32, 3.972, 24.904], [7.04, 9.048, 22.952], [0.321, 7.472, 24.903], [10.499, 9.222, 26.716], [9.351, 7.471, 26.296], [6.295, 8.578, 18.927], [4.353, 0.887, 17.217], [5.801, 2.009, 21.244], [6.951, 2.218, 23.061], [8.319, 7.317, 19.115], [4.099, 3.969, 26.294], [8.1, 0.472, 24.711], [6.234, 7.393, 16.237], [8.057, 2.223, 26.671], [8.102, 7.47, 24.711], [5.795, 9.194, 21.185], [1.316, 4.32, 21.026], [6.688, 2.222, 25.196], [3.974, 4.574, 20.705], [6.695, 6.017, 18.706], [9.812, 8.105, 22.074], [2.85, 0.472, 24.707], [5.572, 0.472, 24.904], [9.353, 0.47, 26.294], [0.322, 0.472, 24.9], [1.436, 5.723, 25.19], [0.331, 6.408, 21.549], [5.247, 2.22, 26.72], [6.688, 9.221, 25.193], [8.063, 3.902, 22.614], [5.574, 7.47, 24.902], [9.35, 3.971, 26.297], [8.056, 9.224, 26.668], [8.157, 7.276, 22.698], [2.848, 3.972, 24.709], [10.498, 5.722, 26.718], [7.03, 0.392, 21.008], [8.822, 0.226, 22.47], [2.335, 1.555, 15.65], [10.41, 0.174, 18.867], [4.463, 0.672, 14.272], [9.374, 9.159, 19.044], [6.781, 9.521, 13.351], [4.618, 7.493, 20.951], [8.896, 6.988, 17.22], [2.257, 8.948, 11.127], [3.261, 4.88, 14.103], [7.178, 7.322, 20.962], [0.598, 2.788, 16.569], [2.391, 5.764, 12.575], [5.199, 5.143, 13.522], [2.566, 9.48, 12.883], [4.112, 1.716, 15.584], [1.621, 10.404, 18.428], [6.255, 2.162, 15.863], [1.806, 10.173, 9.87], [2.229, 5.422, 18.911], [4.196, 5.774, 22.873], [1.519, 1.461, 12.98], [5.376, 7.43, 17.778], [4.19, 3.603, 15.464], [8.06, 8.32, 14.89], [10.493, 7.193, 15.291], [7.855, 1.463, 16.391], [10.344, 0.378, 20.752], [9.779, 6.232, 19.857], [4.329, 5.857, 17.932], [1.186, 7.249, 17.574], [9.012, 2.286, 15.337], [2.116, 8.368, 15.815], [4.493, 0.277, 20.69], [9.705, 0.663, 17.26], [3.296, 6.431, 15.008], [5.878, 3.902, 17.81], [6.734, 3.928, 21.047]]}, "structure_after_r2SCAN": {"cell_angstrom": [10.5, 10.5, 32.0], "elements": "O O O O O O O O O Si O O Si Si O Si Si Si O O O O O O O Si O O O O O Si O O O O O O O O O O Si Si Si O Si O O O Si O O O Si Si O O Si Si Si O Si O Si Si O O Si O Si Si O Hf O O O O O O O Hf Hf O O O Hf Hf O Hf O O O Hf Hf O Hf O O O Hf O O O O O O Hf O O O O Hf O O Hf O Hf Hf O O O O Hf O Hf O O O O O Hf O Hf Hf O Hf Hf O Hf O Hf O O O La O W O O O O O W W O La O O O W O O O La O O W O La O W O O O O O La O O O La O", "tags": "100100010010101110101101110110001101111000110010000000101110111110110000222121121221112121122211111112121211212221111122122112111222221221222122111111111111111111111111111111111111111", "positions_angstrom": [[2.496, 2.36, 10.401], [7.977, 2.748, 6.907], [0.426, 9.484, 7.489], [0.308, 9.859, 12.02], [2.584, 2.646, 5.779], [4.185, 0.449, 6.24], [9.515, 9.741, 5.302], [1.623, 5.534, 9.931], [2.039, 4.202, 7.806], [7.746, 1.691, 8.102], [1.663, 4.508, 14.62], [6.371, 1.012, 7.646], [2.745, 1.124, 9.457], [0.568, 9.525, 5.863], [6.899, 3.781, 11.826], [5.244, 4.872, 9.659], [1.22, 5.368, 11.51], [9.56, 9.828, 8.277], [6.298, 9.582, 10.544], [1.297, 8.131, 5.365], [8.454, 6.21, 10.155], [4.252, 0.594, 9.664], [8.597, 4.931, 5.665], [8.868, 8.131, 11.995], [7.443, 2.199, 9.63], [2.195, 2.76, 11.97], [0.085, 3.268, 6.277], [7.612, 6.089, 12.684], [5.537, 5.814, 10.946], [8.351, 9.051, 7.521], [9.152, 0.88, 8.107], [5.559, 10.349, 6.898], [0.595, 10.288, 14.689], [10.278, 5.953, 11.979], [2.138, 6.81, 7.541], [-0.048, 5.165, 16.813], [9.631, 9.33, 9.782], [6.041, 1.35, 11.732], [3.388, 3.384, 12.82], [9.245, 4.48, 8.249], [2.243, 1.184, 7.932], [7.773, 6.522, 7.616], [8.827, 6.527, 11.688], [1.165, 10.544, 13.268], [9.147, 3.828, 6.741], [1.614, 5.299, 5.483], [6.363, 2.63, 10.801], [8.038, 7.598, 5.28], [1.598, 0.23, 5.53], [6.657, 4.666, 8.876], [1.607, 3.85, 6.287], [4.051, 5.562, 8.799], [10.165, 6.702, 6.645], [6.602, 9.758, 5.759], [6.745, 10.403, 11.922], [1.216, 6.734, 6.206], [0.978, 3.797, 11.788], [2.053, 1.547, 20.365], [4.971, 9.64, 9.677], [2.69, 1.112, 6.362], [6.245, 5.214, 12.307], [1.192, 7.755, 10.736], [9.374, 9.515, 11.344], [3.862, 8.617, 10.395], [10.16, 6.727, 16.502], [8.066, 5.465, 8.797], [5.025, 3.313, 10.115], [8.359, 0.184, 11.705], [8.619, 6.443, 6.244], [5.19, 9.317, 8.13], [2.451, 5.576, 8.554], [8.099, 9.102, 5.91], [5.352, 4.266, 24.538], [3.882, 7.766, 25.925], [2.586, 2.519, 26.3], [7.411, 10.394, 15.865], [5.028, 9.516, 26.35], [6.58, 5.954, 22.669], [1.42, 2.53, 22.61], [7.881, 4.268, 24.348], [2.328, 3.218, 17.974], [6.468, 6.016, 24.828], [1.218, 2.519, 24.825], [4.157, 9.598, 22.321], [9.203, 2.882, 21.668], [3.656, 8.675, 17.428], [1.219, 9.518, 24.823], [0.404, 2.687, 20.655], [10.28, 2.516, 26.352], [2.839, 0.759, 22.124], [7.589, 2.665, 17.585], [2.587, 9.521, 26.298], [2.585, 6.022, 26.299], [3.882, 0.766, 25.928], [5.312, 5.996, 20.936], [1.442, 6.105, 22.735], [2.733, 4.424, 22.124], [3.996, 2.612, 22.121], [9.106, 5.807, 22.271], [1.827, 7.442, 20.52], [2.928, 7.899, 22.16], [2.632, 7.768, 24.34], [1.64, 9.6, 22.627], [5.027, 6.015, 26.35], [-0.16, 2.389, 18.716], [7.836, 6.019, 26.304], [4.892, 2.68, 18.967], [3.202, 1.593, 18.645], [0.102, 4.269, 24.538], [6.828, 9.344, 22.594], [0.103, 7.768, 24.537], [10.28, 9.518, 26.35], [9.133, 7.768, 25.93], [6.101, 8.9, 18.651], [4.051, 1.014, 16.853], [5.565, 2.312, 20.873], [6.729, 2.515, 22.689], [8.118, 7.608, 18.83], [3.881, 4.265, 25.928], [7.882, 0.768, 24.346], [5.915, 7.662, 16.047], [7.838, 2.52, 26.305], [7.883, 7.767, 24.346], [5.594, 9.487, 20.826], [1.106, 4.586, 20.676], [6.469, 2.518, 24.83], [3.772, 4.822, 20.368], [6.407, 6.324, 18.526], [9.596, 8.393, 21.707], [2.632, 0.768, 24.342], [5.354, 0.768, 24.538], [9.134, 0.766, 25.929], [0.103, 0.768, 24.534], [1.217, 6.019, 24.824], [0.113, 6.706, 21.2], [5.028, 2.517, 26.355], [6.47, 9.517, 24.828], [7.84, 4.2, 22.244], [5.356, 7.767, 24.537], [9.132, 4.267, 25.932], [7.837, 9.52, 26.303], [7.953, 7.563, 22.35], [2.629, 4.268, 24.344], [10.279, 6.018, 26.353], [6.8, 0.699, 20.631], [8.563, 0.549, 22.109], [2.195, 1.963, 15.231], [10.198, 0.434, 18.535], [4.289, 0.806, 14.009], [9.163, 9.407, 18.69], [6.566, 9.52, 13.211], [4.418, 7.775, 20.566], [8.612, 7.147, 16.928], [2.234, 9.005, 11.154], [3.219, 5.106, 14.068], [6.978, 7.627, 20.633], [0.371, 3.004, 16.246], [2.457, 5.907, 12.421], [5.194, 5.317, 13.486], [2.443, 9.416, 12.962], [3.97, 1.928, 15.266], [1.396, 10.633, 18.047], [6.03, 2.337, 15.545], [1.826, 10.363, 10.029], [2.011, 5.597, 18.587], [3.988, 6.065, 22.504], [1.578, 1.437, 12.659], [5.123, 7.684, 17.617], [4.087, 3.906, 15.406], [7.849, 8.408, 14.754], [10.253, 7.437, 15.044], [7.663, 1.675, 16.07], [10.138, 0.636, 20.407], [9.545, 6.477, 19.524], [4.109, 6.076, 17.684], [0.887, 7.434, 17.354], [8.781, 2.461, 14.95], [1.949, 8.624, 15.737], [4.276, 0.57, 20.345], [9.464, 0.918, 16.937], [3.213, 6.678, 14.902], [5.712, 4.188, 17.46], [6.522, 4.211, 20.664]]}, "run_times": ["melt and quench of 2 cells with the learned potential PET-MAD, 64 runs (183 atoms): 2,870 to 6,989 s each on 4 vCPUs (AMD EPYC, Intel Xeon).", "r²SCAN relaxation, 127 runs (183 atoms): 169 to 1,057 s each on 16 vCPUs (AMD EPYC, Intel Xeon).", "HSE06 single point, 3 runs (183 atoms): 567 to 1,254 s each on 16 vCPUs (AMD EPYC, Intel Xeon)."]}